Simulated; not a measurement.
{"formula": "Li2TcGaH6", "space_group": "Cm", "property": "effective masses", "method": {"name": "r²SCAN without spin–orbit coupling or phonons, as the bare bands' conductivity masses, averaged over each edge's carriers at 300 K", "program": "The DFT code and BoltzTraP2 26.3.1", "known_error": "In our tests against HSE06 with spin–orbit coupling, r²SCAN's mean masses were 8% off for the electrons of 12 semiconductors and 13% off for the holes of nine, which were mostly too light."}, "notes": ["A carrier's mass is the harmonic mean over directions.", "The distance to the next band is the least at one k-point, among the states within 0.1 eV of the edge.", "Coordinates of k are in the reciprocal axes of the conventional cell.", "The remaining notes are on the crystal's structure and ground state.", "The gap in r²SCAN is typically 20 to 30% too narrow, by our tests."], "values": {"electron_mass_mₑ": 1.8, "electron_masses_by_direction_mₑ": {"at 6° from [101]": 0.81, "at 2° from [10−1]": 3.8, "along b": 4.8}, "electron_density_of_states_mass_mₑ": 5.3, "effective_density_of_conduction_states_at_300_K_per_cm3": 3.1e+20, "conduction_bottom_at": "zone-boundary point k = (0.5, 0.5, −0.5)", "distance_to_the_next_conduction_band_eV": 0.21, "hole_mass_mₑ": 1.2, "hole_masses_by_direction_mₑ": {"along c": 0.44, "along b": 4.0, "normal to the bc plane": 9.6}, "hole_density_of_states_mass_mₑ": 2.6, "effective_density_of_valence_states_at_300_K_per_cm3": 1e+20, "valence_top_at": "zone-boundary point k = (0, 1, 0)", "distance_to_the_next_valence_band_eV": 0.04}, "structure": {"cell": {"a": 5.083, "b": 8.958, "c": 4.802, "beta": 102.43}, "sites": [["Li", "4b", 0, 0.1679, 0], ["Tc", "2a", 0.4717, 0, 0.9517], ["Ga", "2a", 0.4137, 0, 0.4367], ["H", "2a", 0.1408, 0, 0.8305], ["H", "2a", 0.7221, 0, 0.7624], ["H", "4b", 0.1839, 0.3793, 0.1787], ["H", "4b", 0.3787, 0.1651, 0.7865]], "relaxed_in": "r²SCAN", "starting_structure": "a calculated one from the Alexandria database"}, "ground_state": {"method": "r²SCAN", "program": "dft", "energy_above_hull_meV_per_atom": 38, "magnetic_order": "none"}, "notes_on_the_results": {"notes": ["The remaining notes are on the crystal's structure and ground state.", "The crystal's relaxation began in space group P1 with 10 atoms in the primitive cell, and ended within 0.03 Å of the higher symmetry of space group Cm."]}, "run_times": {"this_property": ["r²SCAN single point with band energies, 5 runs (10 atoms, 120 k-points): from 5 s (bands at 270 k-points) to 12 s (bands at 260 k-points) on 16 vCPUs, summing to 36 s.", "BoltzTraP2, band interpolation and Boltzmann transport (10 atoms, 4 bands, 797 irreducible k-points): 29 s on 4 vCPUs (AMD EPYC).", "Together these used 12 vCPU-minutes."]}}